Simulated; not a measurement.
{"formula": "CrTeS", "space_group": "F-43m", "property": "orbital make-up of the electronic states", "method": {"name": "r²SCAN, with Löwdin's projections of the states", "program": "our DFT code", "known_error": "In our tests on 61 crystals, our DFT code and VASP agreed within 0.05 eV on a centre and 1 point on a share nine times in ten, but another choice of orbitals often changes a share by 10 to 60% of itself, and typically moves a centre by 0.1 eV, or by 0.3 for an early metal's d and 0.7 for a metal's p."}, "notes": ["Our DFT code projects the states on free atoms' orbitals, made orthogonal by Löwdin's method, and our own script averages over energy, so counts and shares are approximate.", "A shell's centre is the mean energy of the middle 80% of its filled states, over all its element's atoms, and its marks are the means around their 10% and 90% points. Its count includes its share of the bonds, so a formally empty shell has one too.", "Energies are from the Fermi level, and states are counted down to −17 eV. A shell may have gaps between its marks, so its centre is a mean and needn't be a level. Weight in a distant band can pull a mark far out, and the centre too.", "Densities of states are of both spins, and are converged to about 5%, except beside narrow peaks and in dips. Those at the Fermi level are averaged over about 0.1 eV, so beside a steep edge they take in its tail.", "The rest of the states lies in shells that aren't named, such as most elements' outer s, or in no orbital, as between the atoms. Most metals' empty p shells aren't projected on, so their neighbours' counts and shares take in part of that weight.", "These states are calculated without spin–orbit coupling, which would split Te 5p.", "The remaining notes are on the crystal's structure and ground state.", "Without a U, r²SCAN can turn an insulating sulfide or selenide with moments into a metal, as r²SCAN did GaV₄S₈ in our tests, though most such metals had no gap in HSE06 either.", "r²SCAN can give a metal moments that are too large, or that the real one lacks, and can choose the wrong order."], "caution": "The crystal's structure or ground state is in some doubt; see the notes after the results.", "values": {"filled_shells": {"Cr 3d": {"electrons_per_atom": 4.9, "centre_eV": -2.26, "lower_mark_eV": -5.3, "upper_mark_eV": -0.7}, "Te 5s": {"electrons_per_atom": 1.8, "centre_eV": -10.99, "lower_mark_eV": -12.1, "upper_mark_eV": -8.2}, "Te 5p": {"electrons_per_atom": 4.2, "centre_eV": -2.56, "lower_mark_eV": -4.8, "upper_mark_eV": -0.7}, "S 3p": {"electrons_per_atom": 4.5, "centre_eV": -3.27, "lower_mark_eV": -4.9, "upper_mark_eV": -1.1}}, "states_at_the_fermi_level_per_eV_per_atom": 0.53, "mean_states_per_eV_per_atom_in_ranges_from_the_fermi_level": {"−1.5 to 0 eV": 0.87, "−0.3 to 0 eV": 0.46, "0 to 0.3 eV": 0.47, "0 to 1.5 eV": 0.25}, "shares_at_the_fermi_level_percent": {"Te 5p": 43, "Cr 3d": 35, "S 3p": 19, "Te 5s": 1, "the rest": 3}, "states_at_the_fermi_level_per_eV_per_atom_of_its_element": {"Cr 3d": 0.56, "Te 5s": 0.012, "Te 5p": 0.68, "S 3p": 0.29}}, "structure": {"cell": {"a": 10.275}, "sites": [["Cr", "16e", 0.1058, 0.1058, 0.1058], ["Te", "16e", 0.3706, 0.3706, 0.3706], ["S", "16e", 0.8807, 0.8807, 0.8807]], "relaxed_in": "r²SCAN", "starting_structure": "a calculated one from the Open Quantum Materials Database"}, "ground_state": {"method": "r²SCAN", "program": "our DFT code", "energy_above_hull_meV_per_atom": 125, "magnetic_order": "antiferromagnetic"}, "notes_on_the_results": {"notes": ["Within 1.5 eV of the Fermi level the density of states, per eV and atom and averaged over about 0.1 eV, is highest (1.44) at −1.25 eV. It stays above half of that from −1.78 to −0.53 eV, which reaches beyond those 1.5 eV. Within 1.5 eV of the Fermi level it is lowest (0.017) at +1.10 eV.", "The remaining notes are on the crystal's structure and ground state.", "In its magnetic order, a distortion strains the crystal by up to 1.1% and shifts atoms by up to 0.03 Å, which is averaged out in the structure that is given."]}, "run_times": {"this_property": ["Our DFT code, r²SCAN single point with density of states (24 atoms, 100 k-points, 567-point k-mesh for the density of states, spin-polarised): 1.9 min on 16 vCPUs (AMD EPYC)."]}}